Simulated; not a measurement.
{"formula": "GaGeTe", "space_group": "R-3m", "property": "point defect", "of": {"defect": "Sb on Te's site"}, "method": {"name": "r²SCAN+rVV10 supercell at one k-point, searched from several starting structures in PBEsol, corrected for its size, and set against HSE06's band edges", "program": "VASP 6.6.1, with our DFT code for the band edges and the permittivity, and pydefect 0.10.1 for the correction", "known_error": "Twenty-four acceptors' levels were 0.26 eV from measured ones on average, and mostly too deep; formation energies were 0.5 eV off for Schottky and Frenkel pairs, nearly all in halides, and a like calculation of neutral oxygen vacancies was 0.8 eV off."}, "notes": ["Only the nearest neighbours are listed, so longer bonds may be left out.", "The remaining notes are on the crystal's structure and ground state.", "Without spin–orbit coupling, a narrow gap in r²SCAN+rVV10 of a compound of Sb, Te, Hg or Tl can be too wide as well as too narrow."], "caution": "Some of these results are doubtful; see the notes after them.", "values": {"host_band_gap_eV": 0.9, "stable_charges": [0, -1], "transition_levels": [{"charges": "0/-1", "above_valence_band_eV": 0.03, "below_conduction_band_eV": 0.87, "kind": "shallow acceptor"}], "formation_energy_with_fermi_level_at_valence_band_top_eV": {"0": 0.62, "-1": 0.64}, "formation_energy_with_fermi_level_in_mid_gap_eV": 0.19, "growth_for_these_energies": {"favours_the_defect": "most", "chemical_potentials_from_elements_at_0_K_eV": {"Sb": 0.0, "Te": -0.43}, "in_equilibrium_with": ["elemental Ge", "solid GaSb from the Materials Project"]}}, "structure": {"cell": {"a": 4.05, "c": 35.078}, "sites": [["Ga", "6c", 0, 0, 0.2472], ["Ge", "6c", 0, 0, 0.178], ["Te", "6c", 0, 0, 0.3835]], "relaxed_in": "r²SCAN+rVV10", "starting_structure": "a calculated one from the Materials Project"}, "ground_state": {"method": "r²SCAN+rVV10", "program": "our DFT code", "energy_above_hull_meV_per_atom": 0, "magnetic_order": "none"}, "notes_on_the_results": {"notes": ["Charges from +1 to −1 were calculated, in a supercell of 48 atoms whose images lie 10.7 Å apart. There, at one mean-value k-point, away from Γ, VASP relaxed six defect structures with PBEsol, and then, with r²SCAN+rVV10, the best at each charge that the defect held. A relaxation stops, often at its first step in the second functional, once it is predicted to gain under 4 meV more in the first or 8 meV in the second, and that gain is counted. One that runs out of steps may have up to 50 meV left. The size correction (after Kumagai and Oba) uses a static permittivity of 8.3 to 12.7 by axis, from our DFT code's perturbation theory with r²SCAN. That functional gives this crystal a direct gap of only 0.55 eV, so the permittivity is a rough one, from a coarse k-mesh that avoids the points of high symmetry.", "Aligned by the mean electrostatic potential, HSE06's valence-band top lies 0.15 eV below r²SCAN+rVV10's, and its conduction-band bottom 0.20 eV above r²SCAN+rVV10's, whose gap is 0.54 eV with the supercell's settings. These values leave out spin–orbit coupling, which narrows the ground state's gap by 0.07 eV. Unless it is said below, a deep level stays put while those edges move, so its depth changes by that edge's shift.", "The level (0/−1) is shallow: no deeper state of its hole was found by a search that began in PBEsol, and a hydrogen-like model with a calculated band mass of 0.22 free-electron masses binds it by roughly 0.025 eV.", "At a charge of −1, it has 3 Ga at 2.62 Å, where Te had 3 Ga at 2.66 Å.", "With the Fermi level less than 0.25 eV below the conduction-band bottom its energy is below zero, so it would form until it had pushed the Fermi level back."]}, "run_times": {"this_property": ["Our DFT code, r²SCAN single point, 2 runs (6 atoms): 6 s (64 k-points) and 7 s (338 k-points) on 4 vCPUs (AMD EPYC).", "Our DFT code, r²SCAN single point with band energies, 3 runs (6 atoms): from 7 s (98 k-points, bands at 4 k-points) to 13 s (169 k-points, bands at 88 k-points) on 4 vCPUs (AMD EPYC), summing to 29 s.", "Our DFT code, HSE06 single point with band energies (6 atoms, 100 k-points, bands at 2 k-points): 15 min on 16 vCPUs (AMD EPYC).", "Our DFT code, r²SCAN DFPT permittivity and Born charges with their ground state (6 atoms, 64 k-points): 5.6 min on 4 vCPUs (AMD EPYC).", "Our DFT code, r²SCAN DFPT Γ-point phonons with their ground state (6 atoms, 64 k-points): 9.0 min on 4 vCPUs (AMD EPYC).", "pydefect, finite-size charge corrections, 5 runs: 2 s each on 4 vCPUs, summing to 10 s.", "Its runs, timed or not, include those on the perfect crystal, and any on an element, but not those behind its hull of competing phases."]}}